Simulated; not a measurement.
{"film": "amorphous In–Ga–Zn oxide (In:Ga:Zn = 4:1:1)", "defect": "one H in an oxygen vacancy", "method": "Plane-wave PAW DFT in VASP 6.6.1, with the potentials In_d, Ga_d_GW, Zn, O and H, at 450 eV, in a periodic amorphous cell of about 72 metal atoms, made self-consistent at the one k-point (¼, ¼, ¼). Each run begins with a rough one in PBEsol, which in a charged cell gives a BRMIX warning, as it starts from neutral atoms. Every run is a single point at a structure that r²SCAN relaxed in our DFT code, in a cell that a learned potential had quenched. A defect's structure is a minimum from a search about one site. It needn't be the lowest there, nor its charge the stable one. The cell has one defect for about 100 O, and a uniform background cancels any charge. Its O are matched to the perfect film's by the least movement, which also names any vacant site, and a distance from the defect is from the nearest of that site and its H. r²SCAN and LAK are meta-GGAs, and HSE06 is a screened hybrid. A quadrupole coupling, as NMR sees it, is C_Q = eQV_zz/h, where V_zz is the largest principal value in size of the electric field gradient at the nucleus, with the atoms at rest and no spin. η is that tensor's asymmetry, from 0 to 1, and near 1 the sign of C_Q means little. Q is 2.85783 for ²H, −25.58 for ¹⁷O, 772 for ¹¹⁵In, 107 for ⁷¹Ga and 122 for ⁶⁷Zn, in mb (Pyykkö, Mol. Phys. 116, 1328, 2018), the last good to 8%. The cores are frozen, so their polarisation is left out. The atoms described are any H, any hydroxyl's O, the nearest metal to any H on metal and, where electrons are trapped, the nearby metal or pair of metals whose spheres gain most s electrons in r²SCAN. Beside an H, those must also match the metals that hold the electrons in our DFT code. If that leaves no O or no metal, the most changed one is added, which is that within 4 Å whose 1s level the defect moves most, up or down. In, Ga and Zn count as bonded to O within 2.65, 2.35 and 2.5 Å, and to H within 2.45, 2.2 and 2.25, and H to O within 1.3.", "film's_making": "The film is modelled by 7 cubic, periodic and stoichiometric cells of 174 atoms, with no surface and no hydrogen of their own. A learned potential cooled each from a melt, at 10 K/ps from 1,900 to 700 K, at no pressure. 1 more of this film's cells was dropped for beginning to crystallise. r²SCAN relaxed the cells to zero pressure, though a cube keeps a shear stress of about 1 GPa, and aged them: it put a vacancy (neutral, and +2) or a proton at each O, or a hydride beside each metal atom, relaxed, undid that and relaxed again, and kept any form that was over 0.04 eV lower with no O–O or metal–metal bond. A wider search can still find lower ones. A sputtered or ALD film isn't made so, and its structure may differ.", "known_errors": "Against PySCF's r²SCAN with all electrons in 11 small molecules, the gradients at In, Ga and Zn were on average 10 to 12% too small with the usual potentials, and 2 to 4% with semicore ones, which free the next s and p shells. With either they were about 4% too small at O, and 3% too large at H. In four cells of amorphous InGaZnO₄, semicore potentials raised In's by 10%, Ga's by 9% and Zn's by 4%. No value here is corrected for that. In five defects' cells with the usual potentials, a cutoff of 600 eV or four k-points moved an element's in r²SCAN by under 1% on average. No larger cell was tried, and no second code has repeated a film.", "lab_check": "Against seven measured couplings of Zn, Ga and O in crystalline oxides and hydroxides, r²SCAN's median miss was 20%, which misses our bar of 15%, LAK's 20% and HSE06's 18%. r²SCAN's were 20 to 26% too small at three Ga, 43% at the one Zn, and up to 17% too large at three O. With semicore potentials, which we tried afterwards, its median miss was 18%. We found none at In or H, or in a film.", "series": "Quadrupole couplings: single H atoms in oxygen vacancies in amorphous In–Ga–Zn oxide (In:Ga:Zn = 4:1:1)", "cell": {"name": "cell 5, site 165", "atoms_with_no_defect": "In48 Ga12 Zn12 O102", "side_Å": 13.17, "film's_density_g/cm³": 6.37}, "charge": "−1", "hydrogen_is": "H on metal", "metals_about_the_vacant_site_in_the_perfect_film": "In4", "atoms_within_4_Å_of_the_defect_or_described_below,_by_their_numbers_in_this_cell,_xyz_in_Å": "the vacant site: 1.34 -0.67 0.46; H 173: 0.00 0.00 0.00; In 17: 0.43 -1.50 1.54; In 20: 0.93 0.95 -1.13; In 43: 2.25 -2.13 -0.63; O 153: -2.06 0.98 0.90; O 138: 0.45 0.65 2.42; In 34: -2.33 0.57 -1.13; In 30: 2.48 1.11 2.16; O 152: -0.75 1.22 -2.35; O 140: 1.45 -0.92 -2.28; O 146: 3.62 1.03 0.46; O 85: 1.20 2.59 0.31; O 116: -1.59 -2.19 1.06; In 24: -0.62 2.39 1.61; O 156: -1.62 -1.46 -2.15; O 127: 3.13 -0.64 3.03; O 88: 4.17 -2.41 0.52; O 76: 0.62 -2.09 3.52; O 124: 0.76 -3.65 -1.49; O 141: 4.18 -0.72 -1.82; In 7: -3.12 -0.63 1.80; O 102: 2.53 1.84 -2.17; In 21: -2.58 -2.69 -0.82; O 95: -3.73 -0.86 -0.34; In 44: 0.05 -2.30 -3.14; In 26: 5.20 -0.32 -0.09", "about_this_form": ["A wider search in r²SCAN has since found a lower form at this site and charge.", "In r²SCAN this form's highest filled level lies over the conduction edge or within 0.3 eV of it, so in a larger cell the band may take its electrons.", "Its H is bonded as at charge +1, and metals nearby trap the two further electrons. Except in Ga-rich films with no In, such forms nearly always lie over their site's form at +1 in HSE06, even with the Fermi level at the conduction edge."], "nuclei": [{"nucleus": "²H of atom 173", "is": "an H on metal", "neighbours_(and_how_many_O_each_metal_has)": "In at 1.75 Å (4 O), In at 2.19 Å (3 O); nearest O at 2.45 and 2.54 Å", "C_Q_MHz": {"r²SCAN": 0.062, "LAK": 0.065, "HSE06": 0.064}, "η": {"r²SCAN": 0.17, "LAK": 0.17, "HSE06": 0.18}}, {"nucleus": "¹⁷O of atom 153", "is": "the most changed O within 4 Å", "neighbours_(and_how_many_O_each_metal_has)": "In at 2.09 Å (6 O), In at 2.13 Å (6 O), In at 2.13 Å (6 O)", "from_the_defect_Å": 2.45, "in_the_perfect_film": "In at 2.12 Å (6 O), In at 2.23 Å (6 O), In at 2.30 Å (6 O), In at 2.35 Å (6 O)", "moved_from_there_Å": 0.63, "in_the_perfect_film_in_r²SCAN": {"C_Q_MHz": 1.88, "η": 0.15}, "C_Q_MHz": {"r²SCAN": 5.19, "LAK": 4.83, "HSE06": 5.48}, "η": {"r²SCAN": 0.31, "LAK": 0.33, "HSE06": 0.3}}, {"nucleus": "¹¹⁵In of atom 20", "is": "the nearest metal to an H on metal", "neighbours": "O at 2.09, 2.10, 2.20 and 2.25 Å; H at 1.75 Å; nearest metal In at 3.18 Å", "from_the_defect_Å": 1.75, "in_the_perfect_film": "O at 2.06, 2.11, 2.14, 2.14 and 2.26 Å; nearest metal In at 3.17 Å", "moved_from_there_Å": 0.23, "in_the_perfect_film_in_r²SCAN": {"C_Q_MHz": 155, "η": 0.61}, "C_Q_MHz": {"r²SCAN": -342, "LAK": -341, "HSE06": -356}, "η": {"r²SCAN": 0.67, "LAK": 0.65, "HSE06": 0.66}}, {"nucleus": "¹¹⁵In of atom 17", "is": "a metal with a share of the trapped electrons", "neighbours": "O at 2.08, 2.18 and 2.32 Å; H at 2.19 Å; nearest metal In at 2.90 Å", "from_the_defect_Å": 1.64, "in_the_perfect_film": "O at 2.08, 2.12, 2.15, 2.17, 2.35 and 2.39 Å; nearest metal In at 3.07 Å", "moved_from_there_Å": 0.9, "s_electrons_gained_in_r²SCAN": 0.15, "in_the_perfect_film_in_r²SCAN": {"C_Q_MHz": 185, "η": 0.35}, "C_Q_MHz": {"r²SCAN": -265, "LAK": -272, "HSE06": -283}, "η": {"r²SCAN": 0.62, "LAK": 0.61, "HSE06": 0.6}}, {"nucleus": "¹¹⁵In of atom 43", "is": "a metal with a share of the trapped electrons", "neighbours": "O at 2.15, 2.20, 2.25 and 2.29 Å; nearest metal In at 2.90 Å", "from_the_defect_Å": 2.04, "in_the_perfect_film": "O at 2.13, 2.15, 2.15, 2.16, 2.27 and 2.35 Å; nearest metal In at 3.17 Å", "moved_from_there_Å": 0.25, "s_electrons_gained_in_r²SCAN": 0.12, "in_the_perfect_film_in_r²SCAN": {"C_Q_MHz": 243, "η": 0.39}, "C_Q_MHz": {"r²SCAN": 300, "LAK": 305, "HSE06": 316}, "η": {"r²SCAN": 0.91, "LAK": 0.97, "HSE06": 0.92}}], "other_atoms_within_4_Å": {"columns": "the atom (and its neighbours), its distance from the defect in Å, C_Q in MHz in the perfect film in r²SCAN, the same here in r²SCAN, LAK and HSE06, and η here in r²SCAN", "rows": ["O 138 (In3Zn) 2.52 2.41 3.33 3.17 3.46 0.34", "In 34 (6 O) 2.66 -161 -172 -170 -180 0.85", "In 30 (4 O, was 6 O) 2.71 -184 -165 -164 -176 0.81", "O 152 (In2Ga) 2.75 6.09 5.57 5.27 5.75 0.34", "O 140 (In4) 2.76 2.34 3.15 2.95 3.24 0.58", "O 146 (In3) 2.85 5.41 4.57 4.15 4.88 0.57", "O 85 (In3Zn, was In4Zn) 2.87 -0.96 0.57 0.45 0.64 0.14", "O 116 (In4) 2.90 -3.38 -2.72 -2.55 -2.90 0.13", "In 24 (6 O) 2.95 -204 -153 -152 -161 0.40", "O 156 (In4) 3.06 2.08 2.02 1.95 2.06 0.86", "O 127 (In3) 3.13 5.24 5.01 4.57 5.30 0.31", "O 88 (In4, was In3) 3.32 3.25 2.52 2.36 2.70 0.59", "O 76 (In3) 3.45 4.46 4.85 4.40 5.14 0.64", "O 124 (In4) 3.61 2.67 -2.81 -2.72 -2.96 0.32", "O 141 (In3, was In4) 3.64 -3.11 3.82 3.49 4.06 0.92", "In 7 (6 O) 3.66 -114 146 146 155 0.57", "O 102 (In4) 3.81 -1.33 -1.68 -1.61 -1.74 0.32", "In 21 (6 O) 3.82 211 192 190 202 0.91", "O 95 (In3Ga) 3.84 -2.34 -2.32 -2.25 -2.38 0.56", "In 44 (6 O) 3.89 -193 -202 -200 -212 0.60", "In 26 (6 O, was 5 O) 3.92 206 -226 -226 -236 0.66"]}, "run_times": ["r²SCAN ground state, with core levels and field gradients, in VASP, 2 runs (174 atoms): 428 to 583 s each on 16 vCPUs (AMD EPYC).", "LAK ground state, with core levels and field gradients, in VASP (174 atoms): 1,238 s on 16 vCPUs (AMD EPYC).", "HSE06 ground state, with core levels and field gradients, in VASP (174 atoms): 2,483 s on 16 vCPUs (AMD EPYC)."]}